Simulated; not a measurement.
{"formula": "Cs4Mo5O15(P2O7)", "space_group": "C222_1", "property": "band gap", "method": {"name": "HSE06, without phonons or spin–orbit coupling, but for the values that name the coupling", "program": "dft"}, "notes": ["Coordinates of k are in the reciprocal axes of the conventional cell."], "structure": {"cell": {"a": 6.647, "b": 20.632, "c": 18.078}, "sites": [["Cs", "4a", 0.0268, 0, 0], ["Cs", "4b", 0, 0.0892, 0.25], ["Cs", "8c", 0.0167, 0.269, 0.9028], ["Mo", "4b", 0, 0.2714, 0.25], ["Mo", "8c", 0.0095, 0.4773, 0.6468], ["Mo", "8c", 0.0589, 0.3645, 0.0968], ["P", "8c", 0.219, 0.0886, 0.7633], ["O", "4b", 0, 0.5421, 0.25], ["O", "4b", 0, 0.8812, 0.25], ["O", "8c", 0.037, 0.4512, 0.4192], ["O", "8c", 0.1208, 0.3224, 0.4515], ["O", "8c", 0.1467, 0.2976, 0.1641], ["O", "8c", 0.1687, 0.3564, 0.302], ["O", "8c", 0.1745, 0.4208, 0.6133], ["O", "8c", 0.1765, 0.2193, 0.2859], ["O", "8c", 0.1898, 0.4273, 0.1875], ["O", "8c", 0.2022, 0.0292, 0.8109], ["O", "8c", 0.2193, 0.4468, 0.8795], ["O", "8c", 0.2336, 0.1379, 0.5409]], "relaxed_in": "r²SCAN", "starting_structure": "a measured one from the Crystallography Open Database"}, "values": {"band_gap_eV": 4.79, "gap_type": "indirect, but nearly direct", "valence_top_at": "Γ", "conduction_bottom_at": "zone-boundary point k = (0, 1, 0)", "least_direct_gap_eV": 4.8, "least_direct_gap_at": "zone-boundary point k = (0, 1, 0)", "band_gap_with_spin_orbit_eV": 4.79}, "ground_state": {"method": "r²SCAN", "program": "dft", "energy_above_hull_meV_per_atom": 0, "band_gap_eV": 3.67, "magnetic_order": "none"}, "notes_on_the_results": {"notes": ["Spin–orbit coupling doesn't change the gap in r²SCAN on this structure, and so is taken not to change HSE06's."], "on_the_method": {"known_error": "In our tests on 35 oxides of early transition metals to which it gave over 4 eV, HSE06's gap was always wider than the measured one, mostly an edge of absorption, by 1.0 eV on average."}}, "run_times": {"this_property": ["HSE06 single point with band energies (66 atoms, 5 k-points, bands at 5 k-points): 67 s on 32 vCPUs (Intel Xeon).", "r²SCAN+SOC single point with band energies (66 atoms, 12 k-points, with a search for the band edges over many further k-points): 22 min on 16 vCPUs (Intel Xeon).", "Together these used 6.4 vCPU-hours.", "Of these, the runs added for a study of the band edges with spin–orbit coupling (methods run: r²SCAN+SOC) used 5.8 vCPU-hours.", "A calculation may also rest on runs that weren't added for it."]}}